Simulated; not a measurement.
{"formula": "Ba3Al2Ge4", "space_group": "C2/m", "property": "relaxed structure and formation energy", "method": {"name": "r²SCAN", "program": "dft", "known_error": "On alloys and other crystals with few anions or none in our tests, it missed measured formation enthalpies by 0.05 eV per atom and volumes by 1.5% on average. Its competing phases and elements may have used one too. Put on one zero, their energies agreed within 0.13 meV per atom in nine of ten, but about one magnetic run in fifty ended in another state."}, "notes": ["A learned potential took the relaxation's first steps, and DFT finished it. No distortion of lower symmetry was looked for, except any that an order of spins or orbitals brings, so the crystal may be unstable against one.", "The hull is built from a list of measured and predicted phases of these elements, in the same method. Most of those were relaxed by a learned potential and then loosely by DFT, which in a few left the potential's cell as it was.", "A label such as Ba1 counts that element's sites, in the structure's order.", "The formation energy is relative to bcc Ba, fcc Al and diamond Ge.", "Our list of phases has no other structure of this formula, so none was compared."], "caution": "Some of these results are doubtful; see the notes after them.", "structure": {"cell": {"a": 13.232, "b": 4.319, "c": 9.067, "beta": 109.56}, "sites": [["Ba", "2a", 0, 0, 0], ["Ba", "4i", 0.3984, 0, 0.3198], ["Al", "4i", 0.2932, 0, 0.6532], ["Ge", "4i", 0.12, 0, 0.3953], ["Ge", "4i", 0.2849, 0, 0.9447]], "relaxed_in": "r²SCAN", "before_relaxation": {"source": "a calculated one from the Alexandria database", "space_group": "C2/m", "cell": {"a": 13.195, "b": 4.37, "c": 9.151, "beta": 109.22}, "sites": [["Ba", "2a", 0, 0, 0], ["Ba", "4i", 0.3966, 0, 0.3185], ["Al", "4i", 0.2937, 0, 0.6532], ["Ge", "4i", 0.1188, 0, 0.3958], ["Ge", "4i", 0.2854, 0, 0.9447]]}}, "values": {"formation_energy_eV_per_atom": -0.611, "energy_above_hull_meV_per_atom": 0, "cohesive_energy_eV_per_atom": 3.81, "band_gap_eV": 0.0, "states_at_fermi_level_per_eV_per_atom": 0.03, "unenhanced_sommerfeld_coefficient_mJ_per_K2_per_mol_of_atoms": 0.07, "density_g_per_cm3": 5.14, "volume_Å3_per_atom": 27.13, "magnetic_order": "none", "dimensions_of_bonding": 3, "is_polar": false, "nearest_neighbours_Å": {"Al–Ge": 2.55, "Ge–Ge": 2.67, "Ba–Ge": 3.23}, "neighbours": {"Ba1": "6 Ge (2 at 3.40 and 4 at 3.47 Å), 4 Al at 4.03 Å and 6 Ba (4 at 4.18 and 2 at 4.32 Å) [2 more Ge at 3.97 Å]", "Ba2": "7 Ge (1 at 3.23, 2 at 3.44 and 4 at 3.52 Å), 4 Al (2 at 3.40, 1 at 3.73 and 1 at 4.01 Å) and 3 Ba (1 at 3.47 and 2 at 4.18 Å) [1 more Ge at 3.97 Å]", "Al": "4 Ge (2 at 2.55, 1 at 2.67 and 1 at 2.68 Å), 2 Al at 3.40 Å and 3 Ba (2 at 3.40 and 1 at 3.73 Å)", "Ge1": "3 Al (2 at 2.55 and 1 at 2.67 Å) and 5 Ba (1 at 3.40, 2 at 3.44 and 2 at 3.52 Å) [1 more Ba at 3.97 Å]", "Ge2": "2 Ge at 2.67 Å, 1 Al at 2.68 Å and 5 Ba (1 at 3.23, 2 at 3.47 and 2 at 3.52 Å) [1 more Ba at 3.97 Å]"}, "lowest_mixture_of_other_formulas": [{"formula": "Ba7Al4Ge9", "space_group": "Fmm2", "share_of_atoms": 0.889, "formation_energy_eV_per_atom": -0.619, "structure_is_from": "the Materials Project"}, {"formula": "BaAl2Ge2", "space_group": "Pnma", "share_of_atoms": 0.111, "formation_energy_eV_per_atom": -0.495, "structure_is_from": "the Materials Project"}], "energy_above_that_mixture_meV_per_atom": -6}, "notes_on_the_results": {"notes": ["The states at the Fermi level are averaged over about 0.1 eV. Its bands overlap so little that this average may be what gives it most of them, so they and the Sommerfeld coefficient are only rough.", "The relaxed crystal is itself among the listed phases, one built by analogy with a form of Sr₃Al₂Ge₄.", "No moments survive from a start with parallel spins.", "It has no gap, as the valence and conduction bands overlap, by at least 0.19 eV.", "Its bands, in r²SCAN, touch or overlap only slightly, and that functional can close a real gap."]}, "run_times": {"relaxation_and_ground_state": ["The learned potential PET-MAD, first guess at the structure, which DFT may not use (9 atoms): 12 s on 4 vCPUs (AMD EPYC).", "r²SCAN single point, 4 runs (9 atoms): from 10 s (60 k-points, light settings) to 21 s (180 k-points) on 4 vCPUs (AMD EPYC), summing to 57 s.", "r²SCAN single point (9 atoms, 400 k-points): 6 s on 16 vCPUs (AMD EPYC).", "r²SCAN relaxation (9 atoms, 100 k-points, 6 steps): 8 s on 16 vCPUs (AMD EPYC).", "r²SCAN single point with band energies, 2 runs (9 atoms, 225 k-points): 12 s (bands at 31 k-points) and 20 s (bands at 284 k-points) on 16 vCPUs (AMD EPYC).", "r²SCAN single point with band energies (9 atoms, 225 k-points, bands at 15 k-points): 18 s on 4 vCPUs (AMD EPYC).", "Together these used 18 vCPU-minutes."]}}